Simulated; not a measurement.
{"formula": "KNO3", "space_group": "Pnma", "property": "phonon spectrum", "method": {"name": "harmonic phonons by finite displacements in r²SCAN", "program": "The DFT code for the forces and phonopy 4.13 for the interpolation, with our own scripts for the force constants and sums", "known_error": "In our tests of r²SCAN on insulators without moments, the highest optical frequency at Γ, without any longitudinal shift, was typically 1.3% from the measured one (91 crystals) and the entropy at 298 K 1.2% (62), with nine in ten within about 6 and 4%, but one soft polar mode was 30% too low."}, "notes": ["The force constants are from frozen waves at 8 distinct wavevectors, on a superlattice that is at least 11 Å across.", "The LO–TO splitting is from Born charges and ε∞ found by perturbation theory with r²SCAN.", "The optical frequencies at Γ are without the shift of the longitudinal modes.", "The sums over the modes are given whether or not the crystal survives to each temperature, and leave out anharmonicity and thermal expansion.", "An instability between the calculated wavevectors could be missed, as could a weak one to a uniform strain.", "The Debye temperature is that of a Debye spectrum with the same mean frequency, and can lie far from the usual one, which rests on the sound waves.", "The dispersion's lines are in the reciprocal axes of the conventional cell, and run from Γ up to the wave that doubles the primitive cell. A point with * is interpolated, which is least sure for the lowest branches, and can make a real mode imaginary. At ζ = 0 the longitudinal modes have their shift for that direction.", "Wavevectors q are in the reciprocal axes of the conventional cell.", "The remaining notes are on the crystal's structure and ground state.", "The gap in r²SCAN is typically 20 to 30% too narrow, by our tests."], "structure": {"cell": {"a": 7.464, "b": 5.573, "c": 6.733}, "sites": [["K", "4c", 0.0149, 0.25, 0.1887], ["N", "4c", 0.153, 0.25, 0.6308], ["O", "4c", 0.0548, 0.25, 0.7807], ["O", "8d", 0.2011, 0.0554, 0.5531]], "relaxed_in": "r²SCAN", "starting_structure": "a calculated one from the Materials Project"}, "values": {"has_imaginary_modes": false, "highest_frequency_cm-1": 1486, "optical_frequencies_at_gamma_cm-1": [66, 74, 80, 82, 82, 84, 96, 97, 104, 105, 111, 112, 114, 114, 118, 124, 125, 130, 132, 139, 141, 144, 144, 147, 159, 159, 161, 162, 167, 168, 174, 179, 183, 721, 721, 723, 724, 728, 729, 729, 731, 830, 832, 833, 833, 1080, 1080, 1080, 1080, 1346, 1377, 1380, 1392, 1406, 1421, 1429, 1447], "highest_longitudinal_frequency_at_gamma_cm-1": 1486, "frequencies_at_zone_boundary_cm-1": {"q = (0, 0, 1/2)": [46, 46, 52, 52, 83, 83, 84, 84, 101, 101, 104, 104, 108, 108, 111, 111, 116, 116, 123, 123, 137, 137, 141, 141, 147, 147, 153, 153, 160, 160, 166, 166, 176, 176, 177, 177, 722, 722, 722, 722, 729, 729, 730, 730, 831, 831, 833, 833, 1080, 1080, 1080, 1080, 1361, 1361, 1393, 1393, 1405, 1405, 1471, 1471], "q = (1/2, 0, 0)": [48, 48, 48, 48, 76, 76, 77, 77, 85, 85, 102, 102, 112, 112, 114, 114, 116, 116, 125, 125, 133, 133, 140, 140, 146, 146, 159, 159, 160, 160, 168, 168, 175, 175, 185, 185, 721, 721, 723, 723, 728, 728, 730, 730, 832, 832, 833, 833, 1080, 1080, 1080, 1080, 1357, 1357, 1398, 1398, 1410, 1410, 1451, 1451], "q = (0, 1/2, 0)": [54, 54, 64, 64, 84, 84, 93, 93, 97, 97, 104, 104, 107, 107, 120, 120, 128, 128, 134, 134, 134, 134, 137, 137, 150, 150, 155, 155, 155, 155, 163, 163, 167, 167, 174, 174, 724, 724, 724, 724, 728, 728, 730, 730, 831, 831, 832, 832, 1080, 1080, 1080, 1080, 1390, 1390, 1399, 1399, 1427, 1427, 1433, 1433], "q = (1/2, 0, 1/2)": [56, 56, 64, 64, 70, 70, 73, 73, 107, 107, 108, 108, 110, 110, 111, 111, 123, 123, 124, 124, 128, 128, 143, 143, 148, 148, 155, 155, 158, 158, 167, 167, 168, 168, 175, 175, 722, 722, 722, 722, 729, 729, 729, 729, 831, 831, 833, 833, 1080, 1080, 1080, 1080, 1363, 1363, 1392, 1392, 1411, 1411, 1462, 1462], "q = (1/2, 1/2, 0)": [72, 72, 72, 72, 81, 81, 81, 81, 102, 102, 102, 102, 116, 116, 116, 116, 131, 131, 131, 131, 138, 138, 138, 138, 147, 147, 147, 147, 156, 156, 156, 156, 173, 173, 173, 173, 724, 724, 724, 724, 729, 729, 729, 729, 832, 832, 832, 832, 1080, 1080, 1080, 1080, 1400, 1400, 1400, 1400, 1421, 1421, 1421, 1421], "q = (0, 1/2, 1/2)": [74, 74, 78, 78, 91, 91, 93, 93, 99, 99, 102, 102, 113, 113, 115, 115, 120, 120, 123, 123, 135, 135, 141, 141, 142, 142, 150, 150, 150, 150, 166, 166, 173, 173, 179, 179, 724, 724, 724, 724, 728, 728, 729, 729, 831, 831, 832, 832, 1080, 1080, 1080, 1080, 1379, 1379, 1390, 1390, 1420, 1420, 1452, 1452], "q = (1/2, 1/2, 1/2)": [82, 82, 82, 82, 86, 86, 86, 86, 102, 102, 102, 102, 115, 115, 115, 115, 124, 124, 124, 124, 134, 134, 134, 134, 150, 150, 150, 150, 160, 160, 160, 160, 170, 170, 170, 170, 724, 724, 724, 724, 729, 729, 729, 729, 832, 832, 832, 832, 1080, 1080, 1080, 1080, 1388, 1388, 1388, 1388, 1432, 1432, 1432, 1432]}, "dispersion_cm-1": {"(ζ, 0, 0)": {"ζ = 0": [0, 0, 0, 66, 74, 80, 82, 82, 84, 96, 97, 104, 105, 111, 113, 114, 117, 124, 125, 130, 132, 139, 139, 144, 144, 147, 159, 159, 160, 161, 162, 167, 174, 179, 183, 186, 721, 721, 723, 723, 728, 729, 729, 732, 832, 833, 833, 833, 1080, 1080, 1080, 1080, 1346, 1377, 1380, 1392, 1406, 1429, 1447, 1454], "ζ = 1/4*": [25, 26, 40, 68, 69, 69, 82, 82, 83, 99, 101, 104, 104, 112, 113, 114, 118, 123, 124, 126, 128, 135, 142, 144, 145, 146, 158, 160, 161, 161, 163, 166, 176, 180, 181, 186, 721, 721, 723, 723, 728, 728, 729, 731, 832, 833, 833, 833, 1080, 1080, 1080, 1080, 1349, 1367, 1389, 1398, 1404, 1424, 1448, 1453], "ζ = 1/2": [48, 48, 48, 48, 76, 76, 77, 77, 85, 85, 102, 102, 112, 112, 114, 114, 116, 116, 125, 125, 133, 133, 140, 140, 146, 146, 159, 159, 160, 160, 168, 168, 175, 175, 185, 185, 721, 721, 723, 723, 728, 728, 730, 730, 832, 832, 833, 833, 1080, 1080, 1080, 1080, 1357, 1357, 1398, 1398, 1410, 1410, 1451, 1451]}, "(0, ζ, 0)": {"ζ = 0": [0, 0, 0, 66, 74, 80, 82, 82, 84, 96, 97, 104, 105, 111, 112, 113, 117, 118, 124, 125, 130, 132, 139, 141, 144, 144, 147, 159, 159, 161, 167, 168, 174, 179, 183, 207, 721, 721, 723, 724, 728, 729, 729, 731, 830, 832, 833, 833, 1080, 1080, 1080, 1080, 1377, 1380, 1392, 1406, 1421, 1429, 1443, 1447], "ζ = 1/4*": [32, 33, 66, 71, 77, 78, 87, 93, 93, 95, 96, 101, 107, 112, 113, 117, 118, 124, 126, 126, 131, 136, 140, 143, 146, 147, 149, 152, 156, 157, 162, 163, 172, 178, 179, 195, 722, 722, 723, 724, 728, 729, 729, 731, 831, 832, 833, 833, 1080, 1080, 1080, 1080, 1383, 1386, 1393, 1408, 1421, 1426, 1439, 1441], "ζ = 1/2": [54, 54, 64, 64, 84, 84, 93, 93, 97, 97, 104, 104, 107, 107, 120, 120, 128, 128, 134, 134, 134, 134, 137, 137, 150, 150, 155, 155, 155, 155, 163, 163, 167, 167, 174, 174, 724, 724, 724, 724, 728, 728, 730, 730, 831, 831, 832, 832, 1080, 1080, 1080, 1080, 1390, 1390, 1399, 1399, 1427, 1427, 1433, 1433]}, "(0, 0, ζ)": {"ζ = 0": [0, 0, 0, 66, 74, 80, 82, 82, 84, 96, 97, 105, 109, 111, 112, 113, 114, 117, 124, 125, 130, 132, 139, 141, 144, 147, 159, 159, 161, 162, 164, 168, 174, 179, 183, 201, 721, 721, 723, 723, 728, 729, 729, 731, 830, 832, 833, 834, 1080, 1080, 1080, 1080, 1346, 1377, 1380, 1392, 1406, 1421, 1447, 1486], "ζ = 1/4*": [25, 28, 51, 60, 69, 76, 81, 85, 98, 99, 103, 104, 106, 109, 110, 114, 119, 124, 124, 124, 127, 130, 138, 141, 146, 149, 157, 158, 161, 163, 164, 165, 170, 177, 181, 193, 721, 722, 722, 723, 728, 729, 729, 731, 831, 832, 833, 834, 1080, 1080, 1080, 1080, 1350, 1372, 1384, 1396, 1402, 1414, 1457, 1482], "ζ = 1/2": [46, 46, 52, 52, 83, 83, 84, 84, 101, 101, 104, 104, 108, 108, 111, 111, 116, 116, 123, 123, 137, 137, 141, 141, 147, 147, 153, 153, 160, 160, 166, 166, 176, 176, 177, 177, 722, 722, 722, 722, 729, 729, 730, 730, 831, 831, 833, 833, 1080, 1080, 1080, 1080, 1361, 1361, 1393, 1393, 1405, 1405, 1471, 1471]}}, "density_of_states": {"bin_width_cm-1": 100, "percent_of_modes": [16, 43, 0, 0, 0, 0, 0, 13, 7, 0, 7, 0, 0, 6, 7]}, "mean_frequency_cm-1": 486, "mean_frequency_by_element_cm-1": {"K": 120, "N": 937, "O": 457}, "debye_temperature_of_the_mean_frequency_K": 932, "widest_gap_cm-1": 514, "branch_groups": [{"branches": 36, "range_cm-1": [0, 207], "kinetic_energy_percent": {"O": 59, "K": 33}}, {"branches": 8, "range_cm-1": [721, 732], "kinetic_energy_percent": {"O": 93}}, {"branches": 4, "range_cm-1": [830, 834], "kinetic_energy_percent": {"N": 77, "O": 23}}, {"branches": 4, "range_cm-1": [1079, 1080], "kinetic_energy_percent": {"O": 100}}, {"branches": 8, "range_cm-1": [1346, 1486], "kinetic_energy_percent": {"N": 71, "O": 29}}], "zero_point_energy_meV_per_atom": 90.3, "vibrational_free_energy_meV_per_atom": {"50 K": 90, "100 K": 87, "200 K": 72, "298 K": 50, "600 K": -49, "1000 K": -231}, "vibrational_entropy_J_per_K_mol_atoms": {"50 K": 2.9, "100 K": 9.2, "200 K": 18.3, "298 K": 24.6, "600 K": 37.8, "1000 K": 49.1}, "isochoric_heat_capacity_J_per_K_mol_atoms": {"50 K": 6.2, "100 K": 11.5, "200 K": 14.7, "298 K": 16.7, "600 K": 21.0, "1000 K": 23.2}, "isochoric_specific_heat_at_298_K_J_per_g_K": 0.828, "mean_on_site_force_constant_N_per_m": {"K": 37, "N": 944, "O": 372}, "rms_displacement_along_one_axis_at_298_K_Å": {"K": 0.146, "N": 0.133, "O": 0.164}, "rms_displacement_along_one_axis_at_0_K_Å": {"K": 0.064, "N": 0.061, "O": 0.078}, "rms_displacement_by_axis_at_298_K_Å": {"K": {"a": 0.157, "b": 0.136, "c": 0.144}, "N": {"a": 0.133, "b": 0.135, "c": 0.132}, "O": {"a": 0.172, "b": 0.154, "c": 0.166}}}, "measured": ["Measured: heat capacity 96.4 J/(mol K) (298.15 K, evaluated compilation).", "Measured: heat capacity 96.3 J/(mol K) (298 K).", "Measured: standard entropy 133.1 J/(mol K) (298.15 K, evaluated compilation).", "Measured: standard entropy 132.9 J/(mol K) (orthorhombic G0_2 type, 298 K).", "Measured: standard entropy 133.1 J/(mol K) (niter, 298 K)."], "ground_state": {"method": "r²SCAN", "program": "dft", "energy_above_hull_meV_per_atom": 0, "magnetic_order": "none"}, "notes_on_the_results": {"notes": ["The zone's boundary is listed only where a wave doubles the cell. The softest mode there has 49% of its kinetic energy on O, 36% on K and 14% on N, and moves the atoms mostly along b."]}, "run_times": {"this_property": ["r²SCAN single point, 19 runs (20 atoms, 32 k-points): 18 to 26 s each on 4 vCPUs (Intel Xeon), summing to 7.4 min.", "r²SCAN single point, 60 runs (40 atoms, 16 k-points): 6 to 25 s each on 16 vCPUs, summing to 12 min.", "r²SCAN DFPT permittivity and Born charges with their ground state (20 atoms, 36 k-points, further k-points of its own for the field's response): 11 s on 16 vCPUs (AMD EPYC).", "phonopy, phonon spectrum and thermal properties from given force constants (20 atoms): 7 s on 4 vCPUs (Intel Xeon).", "phonopy, phonon density of states from given force constants (20 atoms): 2 s on 4 vCPUs (Intel Xeon).", "phonopy, phonon dispersion from given force constants (20 atoms): 2 s on 4 vCPUs (Intel Xeon).", "Together these used 3.7 vCPU-hours."]}}